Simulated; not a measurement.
{"title": "Diffusion of Bi through ordered Ti₂CN, by Ti vacancies", "series": ["Bi in conducting nitrides, on a metal's site", "Guests in ordered Ti₂CN, on the Ti site"], "method": "Plane-wave PAW DFT in our DFT code, in a neutral periodic cell of the ideal crystal, of fixed size, at 0 K, with no zero-point energy or spin–orbit coupling. The learned potential PET-OMat-S 1.0 proposed starting structures, and gives none of the values. r²SCAN relaxed them with quicker settings: a 2×2×2 k-mesh, a smearing of 0.2 eV, coarser grids, larger cores for a host's late metals, and plane waves that fade out around 390 eV. r²SCAN's energies are single points at those structures, on a 6×6×6 mesh (interpolated from a coarser one) with that cutoff at 510 eV and a search for lower electronic and magnetic states, and are extrapolated from a smearing of 0.1 eV to none. PBEsol, RPBE and optB86b-vdW gave single points on the coarse mesh, with spin only where r²SCAN has moments and with those structures stretched to each one's own lattice, and take r²SCAN's correction for the mesh.", "search": "The potential found 32 forms and tried 117 paths between them. r²SCAN then made 16 relaxations, screened the saddles that could matter by single points, and made 15 climbing-image elastic bands, from bent starts. No saddle's vibrations were calculated. The search allows one vacancy, within 5.4 Å of the guest, and at most one host atom on a wrong site, so it leaves out clusters of vacancies. This is diffusion through the perfect lattice, while in a real film grain boundaries are often much faster.", "definitions": "The migration barrier is the highest saddle of the lowest path found on which the guest can travel without end, over the defect's lowest form. The pair has to travel as a whole, so the vacancy must also get round the guest, or leave it and come back. A binding energy is positive where the two attract. The activation energies are the highest saddle over the lone guest on its site, with and without the cost of making the vacancy, and hold at low temperature while few guests are paired. But where a vacancy costs less than the binding energy, most guests on these sites are paired in equilibrium, so the one with equilibrium vacancies counts from the pair, and equals the migration barrier. Clusters aren't allowed for. A guest that prefers another sort of site has to pay that difference too. A removed host atom joins its own pure element (hexagonal close-packed Ti; diamond; N₂ gas), so energies for different sites aren't for one equilibrium. A relaxation volume is by how much the defect would swell the crystal at a fixed shape (which the bulk modulus also assumes), and directions are on the conventional cell's three axes.", "known_errors": "Against measurements, the main method's activation energies with equilibrium vacancies, taken at a pure element's chemical potential or midway between the two and not at these records' narrower limits, were 51% off on average (2.25 eV, and at worst 101% too high, for Mo in MoSi₂) for 10 cases in TiC, ZrC, NbC, NiAl, MoSi₂, TiSi₂, CoSi₂ and TiN, and 9 were too high. That misses our mark for the values. The other functionals erred alike. The cell's size and the search's limits explain a part. The rest, which wasn't tested, is probably that real samples are off stoichiometry, and diffuse by clusters of defects or along boundaries. So diffusion in a real film may be many decades faster. The barrier wasn't checked apart from the other terms. In tests, a final mesh 1.6 times as dense moved 9 barriers by 0.01 eV on average (0.4% of their size, and 0.03 eV at most), and 21 vacancies' formation energies by 0.03 eV on average (1.4% of their size, and 0.13 eV at most). Cells of twice the size moved 14 barriers by 0.09 eV on average (3.0% of their size, and 0.39 eV at most), and 12 vacancies' formation energies by 0.07 eV on average (2.3% of their size, and 0.29 eV at most). VASP in our DFT code's place moved 7 barriers by 0.01 eV on average (0.3% of their size, and 0.02 eV at most), and 4 vacancies' formation energies by 0.01 eV on average (0.3% of their size, and 0.02 eV at most). The search can miss a lower path or form. Of 53 routes that a test searched again, twice as hard and with other potentials, 4 ended with a saddle or a resting form over 0.1 eV lower, and 2 with one that much higher, by up to 23% of the barrier. Binding energies are less sure in proportion. The denser mesh moved 7 of them by 0.03 eV on average (9% of their size, and 0.06 eV at most), and the larger cells moved 10 by 0.04 eV (10%, and 0.14 eV at most).", "host": {"name": "ordered Ti₂CN", "structure": "rock salt with C and N in the γ-LiFeO₂ order, as a model of the random alloy", "space_group": "I4_1/amd (141)", "r²SCAN lattice constants, Å": [4.272, 4.272, 8.582], "r²SCAN bulk modulus, GPa": 280, "supercell": "128 sites, at least 12.08 Å from their images", "formation energy, eV per atom": {"r²SCAN": -1.54, "PBEsol": -1.47, "RPBE": -1.24, "optB86b-vdW": -1.49}, "r²SCAN mean Bader charges, e": {"Ti": 1.83, "C": -1.9, "N": -1.76}}, "values": {"migration barrier, eV": {"r²SCAN": 4.26, "PBEsol": 4.36, "RPBE": 3.94, "optB86b-vdW": 4.23}, "vacancy's formation energy, eV": {"against pure Ti": {"r²SCAN": 5.65, "PBEsol": 6.03, "RPBE": 5.2, "optB86b-vdW": 5.8}}, "activation energy with equilibrium vacancies, eV": {"against pure Ti": {"r²SCAN": 9.47, "PBEsol": 9.97, "RPBE": 8.76, "optB86b-vdW": 9.63}}, "binding energy of the lowest pair, eV": {"r²SCAN": 0.43, "PBEsol": 0.42, "RPBE": 0.39, "optB86b-vdW": 0.39}, "activation energy at a fixed concentration of vacancies, eV": {"r²SCAN": 3.82, "PBEsol": 3.94, "RPBE": 3.55, "optB86b-vdW": 3.84}, "r²SCAN binding energy of a pair 5.22 Å apart, partly with the quicker settings, eV": 0.08, "directions": "That barrier is for travel in all three dimensions.", "agreement": "r²SCAN, PBEsol, RPBE and optB86b-vdW put the migration barrier from 3.94 to 4.36 eV, a spread of 10% of r²SCAN's value."}, "rates": {"about": "Each is log₁₀ of a rate in s⁻¹, as ν exp(−E/kT) with that functional's energy. ν is 7.2 THz, the frequency in a sine-shaped well of the limiting hop's r²SCAN height, length and mass. That leaves out the entropy and the number of equivalent hops, which can add two or more decades, and an error of 0.1 eV is 0.75 decades at 400 °C.", "one pair's passages over the highest saddle": {"100 °C": {"r²SCAN": -44.6, "PBEsol": -46.0, "RPBE": -40.4, "optB86b-vdW": -44.3}, "400 °C": {"r²SCAN": -19.0, "PBEsol": -19.8, "RPBE": -16.6, "optB86b-vdW": -18.8}, "800 °C": {"r²SCAN": -7.1, "PBEsol": -7.6, "RPBE": -5.6, "optB86b-vdW": -7.0}}}, "the lowest form, in r²SCAN": {"form": "The guest is on a site of Ti, 0.18 Å from its centre. Empty site: Ti (2.8 Å from the guest).", "guest's nearest atoms' distances, Å": {"C": [2.18, 2.2, 2.32], "N": [2.28, 2.28, 2.41]}, "guest's Bader charge, e": 1.59, "guest's Bader volume, Å³": 14.1, "guest's moment, μB": 0.0, "relaxation volume, Å³": 11.0, "atoms around the guest (x y z from it, Å)": "C 0.00 -0.22 2.17; C 0.00 2.17 -0.30; N -2.27 -0.12 -0.16; N 2.27 -0.12 -0.16; C 0.00 -2.31 -0.16; N 0.00 -0.11 -2.40; Ti -2.16 -0.08 2.06; Ti 2.16 -0.08 2.06; Ti 2.16 2.09 -0.15; Ti -2.16 2.09 -0.15; Ti 0.00 -2.31 2.03; Ti 0.00 2.09 -2.35; Ti 2.17 -2.29 -0.18; Ti -2.17 -2.29 -0.18; Ti 2.15 -0.11 -2.36; Ti -2.15 -0.11 -2.36; Ti 0.00 -2.30 -2.32"}, "the highest saddle, in r²SCAN": {"on a hop in which": "an atom of Ti moves 2.85 Å", "that atom's nearest atoms' distances, Å": {"N": [1.86, 2.3], "C": [1.89, 2.12]}, "guest's nearest atoms' distances, Å": {"N": [2.19, 2.34, 2.38], "C": [2.25, 2.26, 2.35]}, "guest's Bader charge, e": 1.57, "guest's Bader volume, Å³": 14.2, "guest's moment, μB": 0.0, "relaxation volume, Å³": 17.6, "atoms around the guest (x y z from it, Å)": "N -2.17 0.33 -0.02; C 0.05 -2.24 -0.11; C 0.13 0.13 2.26; N 0.17 0.17 -2.33; C 0.14 2.34 -0.02; N 2.38 0.14 -0.03; Ti -2.03 0.12 2.20; Ti 0.09 -2.06 2.18; Ti 0.24 -1.93 -2.35; Ti -2.06 0.21 -2.26; Ti 2.30 -2.04 -0.05; Ti -2.04 2.35 -0.05; Ti 0.12 2.32 2.13; Ti 2.28 0.13 2.18; Ti 0.14 2.33 -2.19; Ti 2.34 0.16 -2.23; Ti 2.30 2.30 -0.05"}, "path": {"about": "Energies here are r²SCAN's with the quicker settings, over form A, which is the lowest with the final ones. These hops can be repeated without end, and each round advances the guest by 3.02 Å along [1 1 0] on average.", "forms": {"A": {"energy, eV": 0.0, "form": "The guest is on a site of Ti, 0.18 Å from its centre. Empty site: Ti (2.8 Å from the guest)."}, "B": {"energy, eV": 0.03, "form": "The guest is on a site of Ti, 0.19 Å from its centre. Empty site: Ti (2.8 Å from the guest)."}, "C": {"energy, eV": 0.05, "form": "The guest is on a site of Ti, 0.2 Å from its centre. Empty site: Ti (2.8 Å from the guest)."}, "D": {"energy, eV": 0.31, "form": "The guest is on a site of Ti, 0.02 Å from its centre. Empty site: Ti (5.2 Å from the guest)."}, "E": {"energy, eV": 0.28, "form": "The guest is on a site of Ti, 0.05 Å from its centre. Empty site: Ti (4.2 Å from the guest)."}}, "hops": [{"from": "B", "to": "C", "in which": "an atom of Ti moves 3.08 Å", "top, eV": 4.17}, {"from": "C", "to": "B", "in which": "an atom of Ti moves 3.08 Å", "top, eV": 4.17}, {"from": "B", "to": "D", "in which": "an atom of Ti moves 2.85 Å", "top, eV": 4.22}, {"from": "D", "to": "E", "in which": "an atom of Ti moves 2.95 Å", "top, eV": 4.03}, {"from": "E", "to": "D", "in which": "an atom of Ti moves 2.95 Å", "top, eV": 4.03}, {"from": "D", "to": "B", "in which": "an atom of Ti moves 2.85 Å", "top, eV": 4.22}, {"from": "B", "to": "B", "in which": "the guest moves 2.68 Å", "top, eV": null, "note": "Its top wasn't converged in DFT, but was judged to lie below the highest."}]}, "run_times": ["r²SCAN relaxation of the perfect supercell, in our DFT code (128 atoms): 63 s on 16 vCPUs (AMD EPYC).", "r²SCAN single points at the full cutoff, on the fine mesh with a search for lower electronic states, and on the coarse mesh, in our DFT code, 2 runs (127 to 128 atoms): 909 to 1,407 s each on 16 vCPUs (AMD EPYC).", "single points in PBEsol, RPBE, optB86b-vdW, in our DFT code, 2 runs (127 to 128 atoms): 143 to 156 s each on 8 vCPUs (AMD EPYC).", "relaxations of a reference crystal or molecule in each functional, in our DFT code, 10 runs (2 to 8 atoms): 5 to 119 s each on 8 vCPUs (AMD EPYC).", "a search for forms and paths with the learned potential PET-OMat-S 1.0, which only proposes structures (127 atoms): 1,062 s on 8 vCPUs (AMD EPYC).", "a stretch of the search for the lowest path, which is many r²SCAN relaxations and elastic bands, in our DFT code (127 atoms): 263 s on one H100.", "r²SCAN single points at the full cutoff, on the fine mesh with a search for lower electronic states, and on the coarse mesh, in our DFT code, 8 runs (127 to 128 atoms): 37 to 46 s each on one H100.", "single points in PBEsol, RPBE, optB86b-vdW, in our DFT code, 2 runs (127 to 128 atoms): 10 to 39 s each on one H100.", "a search for single sites' forms with the learned potential PET-OMat-S 1.0, which only proposes structures, 2 runs (127 to 128 atoms): 45 to 212 s each on 4 vCPUs (Intel Xeon).", "r²SCAN relaxations of one site, in our DFT code, 2 runs (127 to 128 atoms): 80 to 420 s each on 8 vCPUs (AMD EPYC, AMD EPYC 9755)."]}